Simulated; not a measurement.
{"formula": "ScTi2ZnC", "space_group": "P4/mmm", "property": "Bader charges", "method": {"name": "r²SCAN, with Bader's analysis of the density", "program": "our DFT code", "known_error": "In our tests on over 100 crystals, our DFT code's and VASP's mean charges of an element differed by 0.01 e in the median, and by about 0.3 e at most, in perchlorates, where our DFT code's match a calculation with all the electrons."}, "notes": ["A Bader charge is not an oxidation state: in a salt it's usually smaller, and in an alloy it also counts how the atoms share the space.", "Our own script averages the atoms' charges, and gives any maximum of the density on a bond between two like atoms of a non-metal or metalloid to those atoms.", "Electrons between the atoms, as in an electride, count as an atom's unless the density has a maximum there."], "values": {"mean_charges_e": {"Sc": 1.54, "Ti": 1.28, "Zn": -1.74, "C": -2.37}, "mean_basin_volumes_Å3": {"Sc": 10.8, "Ti": 12.1, "Zn": 27.0, "C": 15.0}}, "structure": {"cell": {"a": 4.185, "c": 4.404}, "sites": [["Sc", "1a", 0, 0, 0], ["Ti", "2e", 0, 0.5, 0.5], ["Zn", "1c", 0.5, 0.5, 0], ["C", "1b", 0, 0, 0.5]], "relaxed_in": "r²SCAN", "starting_structure": "a calculated one from the Alexandria database"}, "ground_state": {"method": "r²SCAN", "program": "our DFT code", "energy_above_hull_meV_per_atom": 88, "magnetic_order": "none"}, "run_times": {"this_property": ["Our DFT code, r²SCAN single point with Bader charges (5 atoms, 1,134 k-points): 24 s on 4 vCPUs (Intel Xeon)."]}}